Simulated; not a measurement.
{"subject": "Segregation of N as an interstitial to the (101)[010] symmetric tilt boundary of CuAl2 (θ phase)", "series": ["Guests as interstitials at the (101)[010] symmetric tilt boundary of CuAl2 (θ phase), in which the guest changes", "N as an interstitial at the grain boundaries of CuAl2 (θ phase), in which the boundary changes"], "method": "Plane-wave PAW r²SCAN, at a cutoff of 510 eV, with no spin–orbit coupling, zero-point energy or entropy. The periodic cell has 168 sites and one guest for every 0.92 nm² of the boundary, 9.8 Å from its images. Its size is fixed, and its second boundary, whose atoms are held, is 13.3 Å away. The learned potential PET-MAD proposed forms at the boundary from 66 starts. r²SCAN relaxed 8 of those forms, mostly the likeliest to be lowest. The perfect crystal, in a cell of 96 sites, was searched likewise. Throughout, the perfect crystal included, the guest is an added atom. It may prefer another sort of site, which isn't compared here. A guest beside a vacancy wasn't tried, and a large one may lie lower there. Relaxations ran to 0.015 eV/Å, looser than the program's default, on 4 k-points with a Gaussian smearing of 0.25 eV. Each energy is a single point on 23 k-points, at a smearing of 0.15 eV, with a search for lower electronic states, extrapolated to no smearing. In those the program solves a few k-points and interpolates to the rest, which isn't its default, and the search's trials take a coarser mesh. The other cells' meshes are about as dense. The other methods are such single points on r²SCAN's lowest structures, scaled to their own volume of CuAl2: PBEsol (480 eV, lengths × 1.0011) and RPBE (480 eV, lengths × 1.0199). Neighbours are an element's atoms up to 1.25 times as far as its nearest. A Bader charge is left out where the program warned that the basins are ill-defined. A segregation energy is a form's energy less that of the guest's lowest form in the perfect crystal, so a negative one means that the boundary binds it. Whether the guest would dissolve or precipitate isn't tested.", "known_errors": "In our tests on 6 cases in conducting compounds, twice the area moved the lowest segregation energy by 0.03 eV on average (3% of the mean size, and at most 0.05 eV), and the change in the work of separation by 0.02 eV on average (2% of the mean size, and at most 0.03 eV). Harder searches on other potentials found a form over 0.05 eV lower, in the bulk or at the boundary, in 1 of 20 random cases, and on the faces in 1 of 20. The wider cells were of NiAl, RuAl and TiN, the searches were in those, ZrN and TaN, and neither had a silicide or an antisite. An added guest in a conducting compound has many forms. ", "lab_check": "Too few measurements could be compared to pass or fail our segregation energies in conducting compounds. Against the only one, a loosely measured free energy in NiAl, r²SCAN bound the guest too strongly, by 438% of the measured size.", "clean_boundary": {"method": "r²SCAN", "crystal": "θ phase", "disorientation_deg": 77.37, "energy_J_m2": 0.232, "excess_volume_A": 0.16, "work_of_separation_J_m2": 2.21, "roomiest_hole_radius_A": 1.97, "roomiest_hole_radius_in_the_bulk_A": 1.85, "repeat_in_coincidence_cells": 1, "found_by": "A search of 2,770 trials on interatomic potentials, ranked by the learned PET-MAD, varied the grains' slide, the boundary's number of atoms and its repeat, at the crystal's composition. r²SCAN relaxed the lowest candidates, and this is the lowest of those that ended soundly, or the simplest that ties with it. Another form lies within 3% of its energy."}, "in_the_perfect_crystal": [{"form": "interstitial", "r²SCAN": {"nearest_site_of_the_clean_cell_A": 1.8, "guest_to_neighbours_A": {"Al": [1.89, 1.89, 1.89, 1.89]}, "guest_Voronoi_volume_A3": 10.2, "largest_move_of_the_host_A": 0.15}}], "at_the_boundary": [{"form": "interstitial, on the plane", "such_places_per_nm2": 4.34, "r²SCAN": {"nearest_site_of_the_clean_cell_A": 1.61, "guest_to_neighbours_A": {"Al": [1.88, 1.96, 1.97, 2.02, 2.06]}, "guest_Voronoi_volume_A3": 9.9, "largest_move_of_the_host_A": 0.58, "guest_Bader_charge_e": -2.64, "segregation_energy_eV": -0.52}}, {"form": "interstitial, 3.8 Å from the plane", "such_places_per_nm2": 8.67, "r²SCAN": {"nearest_site_of_the_clean_cell_A": 1.73, "guest_to_neighbours_A": {"Al": [1.87, 1.88, 1.88, 1.89]}, "guest_Voronoi_volume_A3": 10.2, "largest_move_of_the_host_A": 0.29, "segregation_energy_eV": 0.16}}, {"form": "interstitial, 2.0 Å from the plane", "such_places_per_nm2": 8.67, "r²SCAN": {"nearest_site_of_the_clean_cell_A": 1.78, "guest_to_neighbours_A": {"Al": [1.87, 1.88, 1.9, 1.93]}, "guest_Voronoi_volume_A3": 10.3, "largest_move_of_the_host_A": 0.31, "segregation_energy_eV": 0.29}}, {"form": "interstitial, 2.6 Å from the plane", "such_places_per_nm2": 8.67, "r²SCAN": {"nearest_site_of_the_clean_cell_A": 1.66, "guest_to_neighbours_A": {"Al": [1.86, 1.89, 1.89, 1.99]}, "guest_Voronoi_volume_A3": 10.3, "largest_move_of_the_host_A": 0.33, "guest_Bader_charge_e": -2.48, "segregation_energy_eV": 0.64}}, {"form": "interstitial, 3.1 Å from the plane", "such_places_per_nm2": 8.67, "r²SCAN": {"nearest_site_of_the_clean_cell_A": 1.7, "guest_to_neighbours_A": {"Al": [1.88, 1.89, 1.89, 1.98]}, "guest_Voronoi_volume_A3": 10.0, "largest_move_of_the_host_A": 0.32, "guest_Bader_charge_e": -2.49, "segregation_energy_eV": 0.9}}, {"form": "interstitial, on the plane", "such_places_per_nm2": 4.34, "r²SCAN": {"nearest_site_of_the_clean_cell_A": 1.72, "guest_to_neighbours_A": {"Al": [1.91, 1.92, 1.94, 2.0], "Cu": [2.11]}, "guest_Voronoi_volume_A3": 9.3, "largest_move_of_the_host_A": 0.27, "guest_Bader_charge_e": -2.49, "segregation_energy_eV": 1.1}}], "lowest_form": {"segregation_energy_eV": {"r²SCAN": -0.52, "PBEsol": -0.53, "RPBE": -0.47}, "agreement": "The methods agree on the sign. In r²SCAN, PBEsol and RPBE the boundary binds the guest. They span 0.06 eV, or 11% of the largest."}, "cohesion": {"method": "The cell is parted at the weakest cut that was found for the clean boundary (others may be as weak) by 13 Å of vacuum, with a dipole correction, and relaxed. The change in the work of separation is the guest's energy on the faces less that in its lowest form at the boundary (Rice and Wang's measure), so a positive one strengthens it and a negative one embrittles it. This is ideal brittle parting, with no plasticity, and it matters only as far as the guest gathers there. r²SCAN relaxed 3 of the potential's forms on the faces.", "lab_check": "Too few measurements could be compared to pass or fail our changes to cohesion in conducting compounds. r²SCAN had the right sign for 0 of 2 guests that mechanical tests find to strengthen NiAl's boundaries, or for 2 of 2 with the guest left where the cut finds it. No other compound was checked.", "with_the_guest_in_its_lowest_form_on_or_just_under_either_face": {"form": "added, 0.2 Å beneath the outermost plane of a face that ends in Al and Cu", "r²SCAN": {"guest_to_neighbours_A": {"Al": [1.87, 1.91, 1.92, 1.93]}, "largest_move_of_the_host_A": 0.85, "guest_Bader_charge_e": -2.53, "change_in_work_function_eV": -0.13, "segregation_energy_eV": 0.13}, "change_in_work_of_separation_eV_per_guest": {"r²SCAN": 0.65, "PBEsol": 0.51, "RPBE": 0.46}, "at_this_coverage": {"r²SCAN": {"J_m2": 0.11, "percent_of_the_clean_work": 5.1}}, "agreement": "The methods agree on the sign. In r²SCAN, PBEsol and RPBE it raises the work of separation of the boundary. They span 0.19 eV, or 29% of the largest."}, "with_the_guest_left_where_that_cut_finds_it": "the same form"}, "structure": {"about": "The lowest form at the boundary, relaxed in r²SCAN, in Å, from the guest outwards. The boundary is normal to z.", "cell": [[9.002, -3.842, 0.0], [6.001, 7.685, 0.0], [0.0, 0.0, 26.559]], "atoms": "N 0.00 0.00 0.00; Al -1.45 -1.19 0.00; Al 0.93 0.63 1.61; Al 0.93 0.63 -1.62; Al -1.02 1.74 0.00; Al 1.41 -1.49 -0.01; Cu 2.94 0.63 0.00; Cu -3.24 0.59 0.00; Cu -0.19 -3.34 0.00; Al 1.83 2.88 0.01; Cu -0.15 2.87 1.96; Cu -0.15 2.87 -1.97; Al -2.28 1.35 2.35; Al -2.28 1.34 -2.36; Cu 2.84 -0.99 1.92; Cu 2.85 -1.00 -1.92; Al 0.81 -2.58 2.36; Al 0.81 -2.58 -2.37; Cu -3.12 -1.00 -1.96; Cu -3.13 -1.00 1.95; Al -1.10 -1.06 3.50; Al -1.10 -1.06 -3.51; Cu -0.16 1.29 3.79; Cu -0.16 1.30 -3.80; Cu -0.21 4.35 0.00; Al -2.21 -3.40 -1.59; Al -2.21 -3.41 1.59; Al 1.89 -0.20 4.17; Al 1.90 -0.20 -4.18; Al 3.77 1.33 2.36; Al 3.77 1.33 -2.37; Al -4.27 -1.84 0.00; Al 4.75 -1.04 0.01; Al 1.88 2.83 3.50; Al 1.89 2.83 -3.51; Al -2.21 4.27 1.59; Al -2.21 4.27 -1.60; Al 1.79 -4.89 0.02; Cu -0.10 -4.85 1.98; Cu -0.09 -4.85 -1.98; Al 4.97 1.90 0.00; Cu 2.87 -2.53 3.80; Cu 2.87 -2.53 -3.81; Al -5.26 0.47 1.55; Al -5.26 0.47 -1.56; Cu -3.15 -2.53 3.82; Cu -3.15 -2.53 -3.83; Al -1.11 3.66 4.18; Al -1.11 3.66 -4.19; Cu -0.15 -0.19 5.69; Cu -0.15 -0.19 -5.70; Al -4.11 -0.19 4.16; Al -4.10 -0.19 -4.17; Al -1.11 -4.02 4.18; Al -1.11 -4.02 -4.18; Al -2.19 1.31 5.36; Al -2.19 1.31 -5.37; Al 0.81 -2.53 5.36; Al 0.81 -2.53 -5.37; Al 4.87 -1.00 3.49; Al 4.87 -1.00 -3.50; Al -5.25 -2.53 2.38; Al 1.89 -4.87 3.52; Al -5.25 -2.53 -2.39; Al 1.89 -4.87 -3.53; Al 0.80 2.15 6.03; Al 0.80 2.15 -6.04; Al -2.19 -1.68 6.04; Al -2.20 -1.68 -6.04; Al 3.81 1.31 5.37; Al 3.80 1.31 -5.38; Cu 5.85 1.31 3.83; Cu 5.85 1.31 -3.84; Al 3.81 -1.69 6.03; Al 3.80 -1.68 -6.04; Cu 2.84 3.65 5.70; Cu 2.84 3.66 -5.71; Al 1.89 -0.19 7.23; Al 1.89 -0.19 -7.24; Cu 2.85 -4.02 5.70; Cu 2.85 -4.02 -5.71; Cu -0.16 -1.69 7.57; Cu -0.16 -1.69 -7.58; Al -5.19 -2.53 5.37; Al -5.20 -2.53 -5.38; Al -1.12 0.65 7.90; Al -1.11 0.66 -7.91; Cu 5.85 -0.19 5.70; Cu 5.85 -0.19 -5.71; Al -1.11 3.65 7.24; Al -1.11 3.65 -7.25; Al -4.11 -0.19 7.23; Al -4.11 -0.19 -7.24; Al -1.12 -4.03 7.24; Al -1.12 -4.03 -7.25; Cu 2.84 2.15 7.58; Cu 2.84 2.15 -7.58; Cu -3.16 2.15 7.57; Cu -3.16 2.15 -7.58; Al 1.89 -3.18 7.91; Al 1.89 -3.18 -7.92; Al 4.89 0.66 7.91; Al 4.89 0.66 -7.92; Al 6.81 2.16 6.04; Al 6.80 2.16 -6.06; Al 0.80 2.15 9.10; Al 0.79 2.15 -9.11; Al -4.12 -3.19 7.91; Al -4.11 -3.18 -7.92; Al -2.20 -1.69 9.10; Al -2.20 -1.69 -9.11; Al 0.80 -0.85 9.77; Al 0.80 -0.85 -9.78; Cu 2.84 0.66 9.46; Cu -6.16 -1.69 7.57; Cu 2.84 0.66 -9.47; Cu -6.16 -1.69 -7.58; Cu -0.16 -3.18 9.46; Cu -3.16 0.66 9.46; Cu -0.16 -3.18 -9.47; Cu -3.16 0.66 -9.47; Al 3.80 -1.69 9.10; Al 3.80 -1.69 -9.11; Al -2.20 2.99 9.77; Al -2.20 2.99 -9.78; Cu -0.16 4.50 9.46; Cu -0.16 4.50 -9.47; Al 3.80 2.99 9.77; Al 3.81 2.99 -9.78; Al -1.06 0.66 10.91; Al -1.06 0.66 -10.92; Al -5.19 -0.85 9.77; Al -5.20 -0.85 -9.78; Al 1.94 -3.19 10.91; Al 1.94 -3.18 -10.92; Al 6.80 2.16 9.10; Al 6.80 2.15 -9.11; Cu 2.81 -0.87 11.32; Cu -0.19 2.97 11.32; Cu 2.81 -0.87 -11.33; Cu -0.19 2.97 -11.33; Cu -3.19 -0.87 11.32; Cu -3.19 -0.87 -11.33; Al 1.91 1.52 11.70; Al 1.91 1.52 -11.72; Al -1.10 -2.32 11.70; Al 4.94 0.66 10.91; Al -1.10 -2.32 -11.72; Al 4.94 0.66 -10.92; Al -4.06 -3.19 10.91; Al -4.06 -3.18 -10.92; Cu -0.19 -4.72 11.32; Cu -0.19 -4.72 -11.33; Al -4.10 1.52 11.70; Al -4.10 1.52 -11.72; Al -1.10 5.36 11.70; Al -1.10 5.36 -11.72; Al 0.92 -0.83 13.27; Cu -0.12 1.43 13.27; Al -2.16 0.04 13.27; Al -2.08 3.01 13.27; Cu 2.88 -2.42 13.27; Al 3.85 0.04 13.27; Al 0.85 -3.80 13.27; Cu -3.12 -2.42 13.27; Al 0.84 3.88 13.27; Al 3.92 3.01 13.27; Al -5.08 -0.83 13.27; Cu 5.88 1.43 13.27"}, "run_times": ["relaxations with the learned potential PET-MAD, which propose the guest's sites, 3 runs (96 to 168 atoms): 116 to 367 s each on 16 vCPUs (AMD EPYC, Intel Xeon).", "r²SCAN relaxation, 14 runs (96 to 169 atoms): 94 to 454 s each on 8 vCPUs (AMD EPYC).", "r²SCAN single point, with a search for lower electronic states, in the DFT code, 2 runs (96 to 97 atoms): 359 to 443 s each on 8 vCPUs (AMD EPYC).", "PBEsol stresses of the perfect crystal, for its lattice, in the DFT code (6 atoms): 51 s on 16 vCPUs (AMD EPYC).", "PBEsol single point, with a search for lower electronic states, in the DFT code, 2 runs (96 to 97 atoms): 176 to 186 s each on 8 vCPUs (AMD EPYC, Intel Xeon).", "RPBE stresses of the perfect crystal, for its lattice, in the DFT code (6 atoms): 49 s on 16 vCPUs (AMD EPYC).", "RPBE single point, with a search for lower electronic states, in the DFT code, 2 runs (96 to 97 atoms): 215 to 235 s each on 8 vCPUs (AMD EPYC).", "r²SCAN single point, with a search for lower electronic states, in the DFT code, 4 runs (168 to 169 atoms): 37 to 49 s each on one H100.", "r²SCAN single point, with a search for lower electronic states, in the DFT code, 5 runs (168 to 169 atoms): 31 to 46 s each on one H200.", "PBEsol single point, with a search for lower electronic states, in the DFT code, 3 runs (168 to 169 atoms): 21 to 27 s each on one H200.", "PBEsol single point, with a search for lower electronic states, in the DFT code (168 atoms): 23 s on one H100.", "RPBE single point, with a search for lower electronic states, in the DFT code (169 atoms): 24 s on one H100.", "RPBE single point, with a search for lower electronic states, in the DFT code, 3 runs (168 to 169 atoms): 20 to 32 s each on one H200.", "r²SCAN relaxation, 5 runs (168 to 169 atoms): 10 to 14 s each on one H200.", "r²SCAN relaxation, 2 runs (168 to 169 atoms): 13 to 19 s each on one H100."]}